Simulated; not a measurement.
{"formula": "Sr3WO6", "space_group": "P2_1/c", "property": "point defect", "of": {"defect": "W on Sr's site", "site_is_one_of": [["Sr", "2a", 0, 0, 0], ["Sr", "4e", 0.2314, 0.0519, 0.7454]]}, "method": {"name": "HSE06 supercell at one k-point, with the atoms held where r²SCAN left them after a search in PBEsol, and corrected for its size", "program": "VASP 6.6.1, with our DFT code for the band gap and the permittivities, and pydefect 0.10.1 for the correction"}, "notes": ["Charges from +5 to +2 were calculated, in a supercell of 80 atoms whose images lie 11.6 Å apart. There, at one mean-value k-point, away from Γ, VASP relaxed 18 defect structures with PBEsol, and then, with r²SCAN, the best at each charge that the defect held. A relaxation stops, often at its first step in the second functional, once it is predicted to gain under 4 meV more in the first or 8 meV in the second, and that gain is counted. One that runs out of steps may have up to 50 meV left. The size correction (after Kumagai and Oba) uses a static permittivity of 18 to 25 by axis.", "Each charge's spin was chosen at a k-point that splits degenerate levels, and in PBEsol unless another came close there, so a higher one may be the true one. Only the nearest neighbours are listed, so longer bonds may be left out.", "The remaining notes are on the crystal's structure and ground state.", "In a wide-gap oxide of Ti, V, Nb, Ta, Mo or W, the gap in r²SCAN is typically 0 to 15% below the measured edge of absorption, by our tests."], "caution": "Some of these results are doubtful; see the notes after them.", "structure": {"cell": {"a": 5.821, "b": 6.07, "c": 10.18, "beta": 124.89}, "sites": [["Sr", "2a", 0, 0, 0], ["Sr", "4e", 0.2314, 0.0519, 0.7454], ["W", "2d", 0.5, 0, 0.5], ["O", "4e", 0.1858, 0.1731, 0.4552], ["O", "4e", 0.2697, 0.7371, 0.4355], ["O", "4e", 0.385, 0.0467, 0.2828]], "relaxed_in": "r²SCAN", "starting_structure": "a calculated one from the Materials Project"}, "values": {"host_band_gap_eV": 4.53, "stable_charges": null, "transition_levels": [{"charges": "+5/+4", "above_valence_band_eV": 1.21, "below_conduction_band_eV": 3.32}, {"charges": "+4/+3", "above_valence_band_eV": 3.65, "below_conduction_band_eV": 0.88}, {"charges": "+3/+2", "above_valence_band_eV": 4.02, "below_conduction_band_eV": 0.51}, {"charges": "+2/+1", "above_valence_band_eV": null, "below_conduction_band_eV": null}, {"charges": "+1/0", "above_valence_band_eV": null, "below_conduction_band_eV": null}]}, "ground_state": {"method": "r²SCAN", "program": "our DFT code", "energy_above_hull_meV_per_atom": 6, "magnetic_order": "none"}, "notes_on_the_results": {"notes": ["VASP then ran HSE06 on four of the defect's structures and on the perfect cell, with the atoms held. Those are the states that were stable in r²SCAN or might become so, with any other spin that lay lowest in PBEsol but that neither of the two could hold, and the hybrid hasn't tested any other charge. The valence-band top is the perfect cell's highest level, moved by r²SCAN's step from its k-point to the true top, and the gap of 4.5 eV is HSE06's by our DFT code. These values leave out spin–orbit coupling, which narrows the ground state's gap by 0.05 eV.", "As the Fermi level rises through the gap, the defect's charge seems to go from +5 to +4, then +3, then +2, then +1, then 0. (+5/+4) lies 1.21 eV above the valence-band top and 3.32 eV below the conduction-band bottom. (+4/+3) lies 3.65 eV above the valence-band top and 0.88 eV below the conduction-band bottom. (+3/+2) lies 4.02 eV above the valence-band top and 0.51 eV below the conduction-band bottom. (+2/+1) isn't settled: at a charge of +1, a further electron may well be held like the one before it, but this method can't show by how much. (+1/0) isn't settled: at a charge of +1, a further electron may well be held like the one before it, but this method can't show by how much. It isn't known whether the defect can turn negative.", "Counting from the valence-band top, the study from r²SCAN's energies, in the same gap, has (+5/+4) at 1.27 eV; (+4/+3) at 3.72 eV; (+3/+2) at 3.99 eV; (+2/+1) not settled; (+1/0) not settled. Not all of that study's levels are settled.", "At a charge of +4, it has 6 O at 1.84 to 2.20 Å, where Sr had 6 O at 2.42 to 2.48 Å. At a charge of +3, with one unpaired electron and 75% of the atoms' spin on one W, it has 6 O at 1.88 to 2.17 Å, where Sr had 6 O at 2.42 to 2.48 Å. At a charge of +5, with one unpaired electron and 90% of the atoms' spin on two O, it has 6 O at 1.85 to 2.15 Å, where Sr had 6 O at 2.42 to 2.48 Å. At a charge of +2, with two unpaired electrons and 79% of the atoms' spin on one W, it has 6 O at 2.02 to 2.14 Å, where Sr had 6 O at 2.42 to 2.48 Å.", "It didn't settle on every site, so a lower one may have been missed. Where W has a partly filled d or f shell, its levels are less sure, since its structures and spins come from semilocal functionals, and a hybrid too can misplace such a shell. At a charge of +5 the correction for the cell's size is 0.2 eV. It takes the charge as a point, and hasn't been tested here at so high a charge, so what rests on that state is less sure than usual.", "In r²SCAN another spin lay about as low at a charge of +2. The hybrid may not have been run with that spin, so such a charge may be more stable than it seems here.", "In the study in r²SCAN, the last hole at a charge of +5 is bound hardly more deeply, if at all, than one that traps itself in the perfect crystal, which gains 1.17 eV with its self-interaction avoided. So it may belong or pass to the host, and that charge may not be stable. In such a compound of W, HSE06's gap may be too wide as well as too narrow, and the levels' depths err with it.", "The remaining notes are on the crystal's structure and ground state.", "The crystal lies 6 meV per atom above another structure of this formula, one from the Materials Project in space group P1."], "on_the_method": {"known_error": "This sort of defect wasn't checked systematically, but donors' levels deeper than 0.1 eV were 0.3 eV from measured ones on average, and anion vacancies' 0.5 eV."}}, "run_times": {"this_property": ["Our DFT code, r²SCAN single point (20 atoms, 36 k-points): 14 s on 4 vCPUs (AMD EPYC).", "Our DFT code, HSE06 single point with band energies (20 atoms, 24 k-points, bands at 5 k-points): 94 s on 16 vCPUs (AMD EPYC).", "Our DFT code, r²SCAN single point with band energies (20 atoms, 64 k-points, bands at 4 k-points): 21 s on 4 vCPUs (AMD EPYC).", "Our DFT code, r²SCAN DFPT Γ-point phonons, permittivity and Born charges with their ground state (20 atoms, 36 k-points, further k-points of its own for the field's response): 51 s on 16 vCPUs (AMD EPYC).", "pydefect, finite-size charge corrections, 27 runs: 2 to 3 s each on 4 vCPUs, summing to 58 s.", "Its runs, timed or not, include those on the perfect crystal, and the semilocal search for the defect's structures."]}}